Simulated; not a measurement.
{"formula": "ScMgAu2Al2", "space_group": "P-3m1", "property": "plasma frequency and Fermi velocity", "method": {"name": "r²SCAN", "program": "The DFT code and BoltzTraP2 26.3.1", "known_error": "In our tests on 28 metals, its plasma frequencies missed the measured ones by 13% in the median and were mostly too high, most of all in the magnets Fe and FeSn, at 1.7 and 2.6 times the measured."}, "notes": ["BoltzTraP2 interpolated the bands from 231 irreducible k-points. The sums over the Fermi surface are at 300 K, without spin–orbit coupling. The plasma frequency is Drude's, unscreened. All electrons are taken to have one mean free path λ, which isn't calculated. Correlations that make electrons heavier are left out."], "values": {"plasma_frequency_eV": 5.49, "rms_fermi_velocity_1e5_m_per_s": 7.43, "resistivity_times_mean_free_path_1e-16_ohm_m2": 13.1, "lowest_plasma_frequency_eV": 4.89, "highest_plasma_frequency_eV": 6.52, "resistivity_times_mean_free_path_along_best_axis_1e-16_ohm_m2": 9.93, "resistivity_times_mean_free_path_along_worst_axis_1e-16_ohm_m2": 15.6}, "structure": {"cell": {"a": 4.454, "c": 6.207}, "sites": [["Sc", "1a", 0, 0, 0], ["Mg", "1b", 0, 0, 0.5], ["Au", "2d", "1/3", "2/3", 0.2454], ["Al", "2d", "1/3", "2/3", 0.7467]], "relaxed_in": "r²SCAN", "starting_structure": "a calculated one from the Alexandria database"}, "ground_state": {"method": "r²SCAN", "program": "dft", "energy_above_hull_meV_per_atom": 26, "magnetic_order": "none"}, "notes_on_the_results": {"notes": ["The plasma frequency is 4.89 eV in the ab plane and 6.52 along c, with a root mean square of 5.49. On their own k-mesh, these sums have 0.37 states per eV and atom at the Fermi level.", "The resistivity times λ is 15.6 × 10⁻¹⁶ Ω m² in the ab plane and 9.93 along c, with a harmonic mean of 13.1."]}, "run_times": {"this_property": ["r²SCAN single point with band energies, 2 runs (6 atoms, 525 k-points): 10 s (bands at 98 k-points) and 13 s (bands at 231 k-points) on 4 vCPUs (AMD EPYC).", "r²SCAN single point with band energies (6 atoms, 525 k-points, bands at 320 k-points): 8 s on 16 vCPUs (AMD EPYC).", "BoltzTraP2, band interpolation and Boltzmann transport, 2 runs (6 atoms, 6 bands): 17 s (98 irreducible k-points) and 17 s (231 irreducible k-points) on 4 vCPUs (AMD EPYC).", "Together these used 5.9 vCPU-minutes."]}}